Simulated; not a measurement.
{"formula": "BaTa2O6", "space_group": "C2/m", "property": "electric field gradients and quadrupole couplings", "method": {"name": "r²SCAN", "program": "dft", "known_error": "In our tests on 74 crystals, 83 quadrupole couplings of various elements lay typically 10% from the measured ones, and within 25% four times in five, though small ones can be far off."}, "notes": ["The gradients are for atoms at rest. Vzz is the tensor's principal value of largest size. A coupling is the size of eQVzz/h, for the isotope's tabulated quadrupole moment Q (Stone, IAEA, INDC(NDS)-0833, 2021). A site's number counts its element's sites in the structure's order.", "Spin–orbit coupling is left out, which can move the gradients at and beside Ta. In our tests it moved some heavy elements' by next to nothing, and Bi's in Bi₂Se₃ by over half.", "The remaining notes are on the crystal's structure and ground state.", "In a wide-gap oxide of Ti, V, Nb, Ta, Mo or W, the gap in r²SCAN is typically 0 to 15% below the measured edge of absorption, by our tests."], "caution": "Some of these results are doubtful; see the notes after them.", "structure": {"cell": {"a": 9.926, "b": 3.901, "c": 7.873, "beta": 112.29}, "sites": [["Ba", "2a", 0, 0, 0], ["Ta", "4i", 0.1729, 0, 0.6098], ["O", "4i", 0.0061, 0, 0.6636], ["O", "4i", 0.3028, 0, 0.4394], ["O", "4i", 0.3097, 0, 0.8426]], "relaxed_in": "r²SCAN", "starting_structure": "a calculated one from the Alexandria database"}, "values": {"sites": {"Ba": {"Vzz_1e21_V_per_m2": -9.74, "asymmetry": 0.8, "isotope": "137Ba", "quadrupole_coupling_size_MHz": 55.6, "highest_NQR_line_MHz": 30.6}, "Ta": {"Vzz_1e21_V_per_m2": -13.7, "asymmetry": 0.93, "isotope": "181Ta", "quadrupole_coupling_size_MHz": 1053, "highest_NQR_line_MHz": 205}, "O1": {"Vzz_1e21_V_per_m2": 2.13, "asymmetry": 0.53, "Vzz_axis": "along b", "isotope": "17O", "quadrupole_coupling_size_MHz": 1.32, "highest_NQR_line_MHz": 0.377}, "O2": {"Vzz_1e21_V_per_m2": -4.26, "asymmetry": 0.76, "Vzz_axis": "at 87° to its shortest bond (to Ta)", "isotope": "17O", "quadrupole_coupling_size_MHz": 2.64, "highest_NQR_line_MHz": 0.726}, "O3": {"Vzz_1e21_V_per_m2": -2.37, "asymmetry": 0.11, "Vzz_axis": "towards a neighbouring Ta", "isotope": "17O", "quadrupole_coupling_size_MHz": 1.47, "highest_NQR_line_MHz": 0.44}}}, "ground_state": {"method": "r²SCAN", "program": "dft", "energy_above_hull_meV_per_atom": 66, "magnetic_order": "none"}, "notes_on_the_results": {"notes": ["By Löwdin's projections, O1's p orbital along the axis of Vzz holds 1.63 electrons, and the two across it 1.65 each on average; O2's p orbital along the axis of Vzz holds 1.74 electrons, and the two across it 1.64 each on average; O3's p orbital along the axis of Vzz holds 1.64 electrons, and the two across it 1.62 each on average. These counts move charge from anions to cations, so they compare only between sites with like neighbours, and to about 0.03 electron. In our tests an imbalance of under 0.2 electron followed the gradient poorly.", "Where the asymmetry is near 1, Vzz's sign and axis say little.", "The remaining notes are on the crystal's structure and ground state.", "The crystal lies 66 meV per atom above another structure of this formula, one built by analogy with a form of BaNb₂O₆, in space group Pbam."]}, "run_times": {"this_property": ["r²SCAN single point with electric field gradients (9 atoms, 288 k-points): 13 s on 4 vCPUs (AMD EPYC).", "r²SCAN single point (9 atoms, 288 k-points): 15 s on 4 vCPUs (AMD EPYC).", "Together these used 1.9 vCPU-minutes."]}}